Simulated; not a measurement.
{"formula": "BaMnF5", "space_group": "C2/c", "property": "orbital make-up of the electronic states", "method": {"name": "r²SCAN+U (U = 1.7 eV on Mn), with Löwdin's projections of the states", "program": "our DFT code", "known_error": "In our tests on eleven compounds of Cr to Ni, VASP's U, which acts on other orbitals than our DFT code's, gave the d states 1 to 9 points more of the valence edge, in one made the lowest empty state another band's, and moved the d states' centre up by up to 0.4 eV and the anion's p down by up to 0.6 in the five where those were compared, while another choice of orbitals often changes a share by 10 to 60% of itself."}, "notes": ["Our DFT code projects the states on free atoms' orbitals, made orthogonal by Löwdin's method, and our own script averages over energy, so counts and shares are approximate.", "A shell's centre is the mean energy of the middle 80% of its filled states, over all its element's atoms, and its marks are the means around their 10% and 90% points. Its count includes its share of the bonds, so a formally empty shell has one too.", "What a shell has below the lowest energy that is counted, as in the 2s bands of N, O and F, is left out, so its count can be short.", "Energies are from the valence-band top, and states are counted down to −12 eV, or −17 for Ba 5p. A shell may have gaps between its marks, so its centre is a mean and needn't be a level. Weight in a distant band can pull a mark far out, and the centre too.", "The U lowers the filled states of the shell that it acts on and raises the empty ones, so these figures depend on its size.", "The shares of the highest filled and the lowest empty state are means over any states that are degenerate with them. Those within 0.3 eV can differ, since a flatter band nearby can outweigh that state.", "The rest of the states lies in shells that aren't named, such as most elements' outer s, or in no orbital, as between the atoms. Most metals' empty p shells aren't projected on, so their neighbours' counts and shares take in part of that weight.", "The empty d shell of Ba is projected on for the shares, and not for the counts.", "The d shell of Ba is wide enough to take in part of the neighbours' states, so its weight in the filled states can be too high.", "These states are calculated without spin–orbit coupling, which would split Ba 5p.", "The remaining notes are on the crystal's structure and ground state.", "In our tests on five chlorides and bromides, the gap in r²SCAN with a U was up to 1.5 eV too narrow. We have tested no fluoride, whose gap may be several eV too narrow.", "r²SCAN+U can choose the wrong magnetic order, or give one to a crystal that really has none."], "caution": "The crystal's structure or ground state is in some doubt; see the notes after the results.", "values": {"filled_shells": {"Ba 5p": {"electrons_per_atom": 6.0, "centre_eV": -10.19, "lower_mark_eV": -10.3, "upper_mark_eV": -9.2}, "Mn 3d": {"electrons_per_atom": 4.8, "centre_eV": -3.21, "lower_mark_eV": -5.3, "upper_mark_eV": -0.5}, "F 2p": {"electrons_per_atom": 5.7, "centre_eV": -3.16, "lower_mark_eV": -4.8, "upper_mark_eV": -1.8}}, "shares_within_0.3_eV_of_the_valence_band_top_percent": {"Mn 3d": 55, "F 2p": 41, "the rest": 4}, "shares_within_0.3_eV_of_the_conduction_band_bottom_percent": {"Mn 3d": 62, "F 2p": 33, "Ba 5d": 1, "the rest": 4}, "shares_of_the_highest_filled_state_percent": {"Mn 3d": 52, "F 2p": 45, "the rest": 3}, "shares_of_the_lowest_empty_state_percent": {"Mn 3d": 63, "F 2p": 32, "Ba 5d": 1, "the rest": 4}}, "structure": {"cell": {"a": 9.001, "b": 5.672, "c": 8.821, "beta": 116.74}, "sites": [["Ba", "4e", 0, 0.5036, 0.25], ["Mn", "4a", 0, 0, 0], ["F", "4e", 0, 0.0144, 0.25], ["F", "8f", 0.1237, 0.2771, 1.0528], ["F", "8f", 0.1842, 0.1865, 0.6031]], "relaxed_in": "r²SCAN+U (U = 1.7 eV on Mn)", "starting_structure": "a guess, made by putting other elements into another crystal's structure, and relaxing or resizing it with learned potentials"}, "ground_state": {"method": "r²SCAN+U", "program": "our DFT code", "energy_above_hull_meV_per_atom": 31, "magnetic_order": "antiferromagnetic"}, "notes_on_the_results": {"notes": ["The highest energy at which Ba 5p holds most of the states is −9.97 eV, and the next band begins 4.35 eV above that.", "The remaining notes are on the crystal's structure and ground state.", "The crystal's relaxation moved far from the starting structure.", "The crystal lies 31 meV per atom above another structure of this formula, a measured one (COD 1535657) in space group P2_12_12_1.", "The electrons with a U may settle in several states, and this is the lowest that a search found in this cell."]}, "run_times": {"this_property": ["Our DFT code, r²SCAN+U single point with density of states, 2 runs (14 atoms, 6×6×6 k-mesh, 12×12×12 k-mesh for the density of states, spin-polarised): 4.6 to 18 min each on 16 vCPUs (Intel Xeon).", "Of these, the runs added for the analysis of the shells (methods run: r²SCAN+U) used 73 vCPU-minutes.", "Of these, the runs added for the analysis of the band edges (methods run: r²SCAN+U) used 4.7 vCPU-hours.", "A calculation may also rest on runs that weren't added for it."]}}